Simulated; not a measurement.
{"formula": "La4InSbS9", "space_group": "P4_12_12", "property": "a calculation that gave no result", "of": "relaxed structure and ground state", "method": {"name": "rVV10", "program": "VASP 6.6.1", "in_general": "The crystal is relaxed with density functional theory in VASP, a plane-wave PAW code, using rVV10, a nonlocal van der Waals functional, with spin. DFT starts from a learned potential's guess (PET-MAD or PET-OMat) where that lies near the starting structure, and from the starting structure too where the guess goes far. A few collinear magnetic orders are tried wherever a moment survives, and the relaxation keeps the starting symmetry unless such an order lowers it. All this is at 0 K, for perfectly ordered crystals, without zero-point energy, spin–orbit coupling or a Hubbard U. VASP gives the energies, forces and stresses, and our own optimiser moves the atoms and the cell, with the stress corrected for the finite cutoff."}, "notes": ["Its times may leave out other runs that it had begun."], "structure": {"relaxed_in": null, "starting_structure": "a measured one from the Crystallography Open Database", "before_relaxation": {"space_group": "P4_12_12", "cell": {"a": 10.273, "c": 28.312}, "sites": [["La", "8b", 0.003, 0.2319, 0.1991], ["La", "8b", 0.0104, 0.3518, 0.0524], ["La", "8b", 0.0558, 0.729, 0.9082], ["La", "8b", 0.0597, 0.2759, 0.9116], ["In", "8b", 0.0129, 0.7966, 0.0472], ["Sb", "8b", 0.0072, 0.1386, 0.6942], ["S", "4a", 0.1834, 0.1834, 0], ["S", "4a", 0.8107, 0.8107, 0], ["S", "8b", 0.002, 0.6059, 0.0987], ["S", "8b", 0.0032, 0.4964, 0.7182], ["S", "8b", 0.0053, 0.986, 0.1022], ["S", "8b", 0.0075, 0.1763, 0.7883], ["S", "8b", 0.017, 0.8143, 0.8001], ["S", "8b", 0.1757, 0.7026, 0.6264], ["S", "8b", 0.1895, 0.2988, 0.1275], ["S", "8b", 0.194, 0.7945, 0.5035]]}}, "notes_on_the_results": {"notes": ["It was stopped before it finished."]}, "run_times": {"this_calculation": ["The learned potential PET-MAD, first guess at the structure, which DFT may not use (120 atoms): 14 s on 4 vCPUs (Intel Xeon).", "VASP, rVV10 single point (120 atoms, 4 k-points, spin-polarised, light settings): 3.1 h on 32 vCPUs (AMD EPYC).", "The learned potential PET-OMat, finite-difference Hessian to precondition DFT's relaxation (120 atoms): 38 s on 4 vCPUs (AMD EPYC).", "VASP, rVV10 relaxation, unfinished (120 atoms, 4 k-points): 10 h on 32 vCPUs (AMD EPYC).", "Together these used 419 vCPU-hours."]}}